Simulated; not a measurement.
{"formula": "Cu(C3H4O3N)2·2H2O", "space_group": "P-1", "property": "Bader charges", "method": {"name": "r²SCAN+rVV10, with Bader's analysis of the density", "program": "our DFT code", "known_error": "In our tests on over 100 crystals, our DFT code's and VASP's mean charges of an element differed by 0.01 e in the median, and by about 0.3 e at most, in perchlorates, where our DFT code's match a calculation with all the electrons."}, "notes": ["Sites are numbered by element in the order of the structure's list, and are given only where an element's atoms differ by 0.05 e or more.", "A Bader charge is not an oxidation state: in a salt it's usually smaller, and in an alloy it also counts how the atoms share the space.", "Our own script averages the atoms' charges, and gives any maximum of the density on a bond between two like atoms of a non-metal or metalloid to those atoms.", "The remaining notes are on the crystal's structure and ground state.", "Another structure of this formula may hold other molecules, as an isomer does, and then isn't a form of the same compound.", "r²SCAN binds monovalent Cu in oxides too weakly against divalent Cu and the metal, by about 0.1 eV for each Cu atom in our test against measurement. So it makes Cu₂O unstable against CuO and Cu, though the real one is stable.", "Without a U, the gap in r²SCAN+rVV10 of a compound with moments on an open d shell can be several times too narrow.", "r²SCAN+rVV10 can choose the wrong magnetic order, or give one to a crystal that really has none."], "caution": "The crystal's structure or ground state is in some doubt; see the notes after the results.", "structure": {"cell": {"a": 4.744, "b": 6.314, "c": 8.708, "alpha": 86.96, "beta": 89.33, "gamma": 72.67}, "sites": [["N", "2i", 0.1855, 0.9449, 0.7872], ["H", "2i", -0.0036, 0.7797, 0.483], ["H", "2i", 0.2661, 0.5476, 0.559], ["H", "2i", 0.3483, 0.6058, 0.163], ["H", "2i", 0.3612, 0.7969, 0.5117], ["H", "2i", 0.4327, 0.1394, 0.7779], ["H", "2i", 0.4266, 0.3127, 0.955], ["Cu", "1a", 0, 0, 0], ["C", "2i", 0.0898, 0.3054, 0.1926], ["C", "2i", 0.1068, 0.7983, 0.7153], ["C", "2i", 0.191, 0.7285, 0.5579], ["O", "2i", 0.1503, 0.2405, 0.0552], ["O", "2i", 0.1815, 0.4459, 0.2517], ["O", "2i", 0.3596, 0.0457, 0.7061], ["O", "2i", 0.4157, 0.7324, 0.1211]], "relaxed_in": "r²SCAN+rVV10", "starting_structure": "a measured one from the Crystallography Open Database"}, "values": {"mean_charges_e": {"N": -0.66, "H": 0.36, "Cu": 1.23, "C": 0.79, "O": -1.12}, "charges_of_unlike_sites_e": {"H1": 0.09, "H2": 0.07, "H3": 0.66, "H4": 0.07, "H5": 0.66, "H6": 0.64, "C1": 1.73, "C2": 0.64, "C3": -0.01, "O1": -1.22, "O2": -1.24, "O3": -0.76, "O4": -1.28}, "mean_basin_volumes_Å3": {"N": 11.4, "H": 3.9, "Cu": 9.7, "C": 7.4, "O": 15.6}}, "ground_state": {"method": "r²SCAN+rVV10", "program": "our DFT code", "energy_above_hull_meV_per_atom": 250, "magnetic_order": "ferromagnetic", "kind_of_order_is_decided_in_this_method": false}, "notes_on_the_results": {"notes": ["The remaining notes are on the crystal's structure and ground state.", "Its volume ends 6% smaller than in the measured structure from which it began. The calculation leaves out thermal and zero-point expansion.", "Another structure of this formula, a measured one (COD 7203404) in space group Fdd2, lies 168 meV per atom below the crystal.", "The magnetic order is undecided, since the lowest states are too close to rank with confidence.", "The gap depends on the order: in r²SCAN+rVV10 and on the same k-points, another state, with opposed spins and no net moment, has a gap that is 0.08 eV wider."]}, "run_times": {"this_property": ["Our DFT code, r²SCAN+rVV10 single point with Bader charges (29 atoms, 168 k-points, spin-polarised): 47 s on 16 vCPUs (AMD EPYC)."]}}